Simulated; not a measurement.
{"series": "The ions of HfX2, in the gas", "what_changes": "the ligand X", "about": "These values are gathered from the members' own records, and the series may have further members that aren't given here. A pair of members is compared in the methods that have both. The methods disagree on it if two put it in opposite orders, each by more than any stated margin, and it's otherwise too close to tell if one is within that margin. Signs are counted likewise. A percentage is null where the mean size is within the margin. Agreement between methods doesn't show that they're right.", "quantities": [{"quantity": "the vertical ionisation energy, in eV", "methods_and_checks": ["Single points in PySCF, in a triple-zeta basis with diffuse functions (quadruple zeta for CCSD(T)), on ωB97X-D3(BJ) structures, with a shared spin–orbit shift and, unless the value is vertical, zero-point energy. A member may never have been made. The check that follows covers only the members that are marked as within it. On 24 measured vertical ionisation energies of transition metals' compounds (d⁰ and d¹⁰ halides and oxides, metallocenes and two carbonyls), ωB97M-V is off by a mean of 0.22 eV (2.3%), which passes the limit of 5% that was set beforehand, as do its trends."], "members": [{"member": "HfCp2 (X = Cp)", "note": "The singlet of HfCp2 lies too close to its triplet to be sure of its spin.", "ωB97M-V": 5.37, "PBE0-D3(BJ)": 5.5, "r²SCAN-D4": 5.61, "B2GP-PLYP-D3(BJ)": 5.45}, {"member": "Hf(MeCp)2 (X = MeCp, methylcyclopentadienyl)", "note": "The singlet of Hf(MeCp)2 lies too close to its triplet to be sure of its spin.", "ωB97M-V": 5.22, "PBE0-D3(BJ)": 5.32, "r²SCAN-D4": 5.41, "B2GP-PLYP-D3(BJ)": 5.29}, {"member": "HfH2 (X = H)", "note": "In ωB97M-V, HfH2 is a mixture of spins (⟨S²⟩ is 0.32, against 0.00 for a pure singlet), and no energy is corrected for that.", "ωB97M-V": 7.31, "PBE0-D3(BJ)": 7.28, "r²SCAN-D4": 7.36, "B2GP-PLYP-D3(BJ)": 7.21, "CCSD(T)": 7.3}, {"member": "HfMe2 (X = Me)", "ωB97M-V": 6.67, "PBE0-D3(BJ)": 6.52, "r²SCAN-D4": 6.53, "B2GP-PLYP-D3(BJ)": 6.57, "CCSD(T)": 6.8}, {"member": "HfF2 (X = F)", "ωB97M-V": 8.05, "PBE0-D3(BJ)": 7.84, "r²SCAN-D4": 7.84, "B2GP-PLYP-D3(BJ)": 7.94, "CCSD(T)": 8.1}, {"member": "HfCl2 (X = Cl)", "note": "In the reference determinant of CCSD(T), HfCl2 is a mixture of spins (⟨S²⟩ is 0.51, against 0.00 for a pure singlet), which makes CCSD(T) and B2GP-PLYP-D3(BJ) less sure.", "ωB97M-V": 8.28, "PBE0-D3(BJ)": 8.09, "r²SCAN-D4": 8.15, "B2GP-PLYP-D3(BJ)": 8.03, "CCSD(T)": 8.15}, {"member": "HfBr2 (X = Br)", "note": "In ωB97M-V, HfBr2 is a mixture of spins (⟨S²⟩ is 0.19, against 0.00 for a pure singlet), and no energy is corrected for that.", "ωB97M-V": 8.16, "PBE0-D3(BJ)": 7.94, "r²SCAN-D4": 8.03, "B2GP-PLYP-D3(BJ)": 7.88, "CCSD(T)": 8.0}, {"member": "HfI2 (X = I)", "note": "In ωB97M-V, HfI2 is a mixture of spins (⟨S²⟩ is 0.25, against 0.00 for a pure singlet), and no energy is corrected for that.", "ωB97M-V": 7.87, "PBE0-D3(BJ)": 7.62, "r²SCAN-D4": 7.75, "B2GP-PLYP-D3(BJ)": 7.53, "CCSD(T)": 7.64}, {"member": "Hf(NCO)2 (X = NCO, isocyanato)", "ωB97M-V": 7.77, "PBE0-D3(BJ)": 7.56, "r²SCAN-D4": 7.55, "B2GP-PLYP-D3(BJ)": 7.59, "CCSD(T)": 7.76}, {"member": "Hf(NH2)2 (X = NH2, amido)", "ωB97M-V": 6.63, "PBE0-D3(BJ)": 6.4, "r²SCAN-D4": 6.26, "B2GP-PLYP-D3(BJ)": 6.5, "CCSD(T)": 6.69}, {"member": "Hf(NMe2)2 (X = NMe2, dimethylamido)", "ωB97M-V": 6.07, "PBE0-D3(BJ)": 5.8, "r²SCAN-D4": 5.65, "B2GP-PLYP-D3(BJ)": 5.89, "CCSD(T)": 6.1}, {"member": "Hf(NEtMe)2 (X = NEtMe, ethylmethylamido)", "ωB97M-V": 6.1, "PBE0-D3(BJ)": 5.81, "r²SCAN-D4": 5.66, "B2GP-PLYP-D3(BJ)": 5.9}, {"member": "Hf(NEt2)2 (X = NEt2, diethylamido)", "ωB97M-V": 6.02, "PBE0-D3(BJ)": 5.72, "r²SCAN-D4": 5.57, "B2GP-PLYP-D3(BJ)": 5.81}, {"member": "Hf(OH)2 (X = OH, hydroxo)", "ωB97M-V": 7.08, "PBE0-D3(BJ)": 6.85, "r²SCAN-D4": 6.65, "B2GP-PLYP-D3(BJ)": 6.93, "CCSD(T)": 7.08}, {"member": "Hf(OMe)2 (X = OMe, methoxo)", "ωB97M-V": 6.79, "PBE0-D3(BJ)": 6.52, "r²SCAN-D4": 6.34, "B2GP-PLYP-D3(BJ)": 6.6, "CCSD(T)": 6.77}, {"member": "Hf(OEt)2 (X = OEt, ethoxo)", "ωB97M-V": 6.55, "PBE0-D3(BJ)": 6.28, "r²SCAN-D4": 6.09, "B2GP-PLYP-D3(BJ)": 6.37, "CCSD(T)": 6.56}, {"member": "Hf(OiPr)2 (X = OiPr, isopropoxo)", "ωB97M-V": 6.54, "PBE0-D3(BJ)": 6.25, "r²SCAN-D4": 6.07, "B2GP-PLYP-D3(BJ)": 6.34}, {"member": "Hf(OtBu)2 (X = OtBu, tert-butoxo)", "ωB97M-V": 6.43, "PBE0-D3(BJ)": 6.14, "r²SCAN-D4": 5.97, "B2GP-PLYP-D3(BJ)": 6.23}, {"member": "Hf(SH)2 (X = SH, sulfanyl)", "ωB97M-V": 7.64, "PBE0-D3(BJ)": 7.46, "r²SCAN-D4": 7.49, "B2GP-PLYP-D3(BJ)": 7.49, "CCSD(T)": 7.66}], "agreement": {"margin": 0.05, "all methods": {"on_each_member's_sign": {"agree": 19, "disagree": 0}, "on_each_pair's_order": {"agree": 159, "disagree": 3, "too_close_to_tell": 9}}, "PBE0-D3(BJ) against ωB97M-V": {"on_each_member's_sign": {"agree": 19, "disagree": 0}, "on_each_pair's_order": {"agree": 166, "disagree": 0, "too_close_to_tell": 5}, "mean_difference": -0.192, "mean_absolute_difference_as_percent_of_the_mean_size": 3.1, "mean_absolute_difference_in_changes_between_members_as_percent_of_their_mean_size": 11.7}, "r²SCAN-D4 against ωB97M-V": {"on_each_member's_sign": {"agree": 19, "disagree": 0}, "on_each_pair's_order": {"agree": 163, "disagree": 1, "too_close_to_tell": 7}, "mean_difference": -0.241, "mean_absolute_difference_as_percent_of_the_mean_size": 4.2, "mean_absolute_difference_in_changes_between_members_as_percent_of_their_mean_size": 23.5}, "B2GP-PLYP-D3(BJ) against ωB97M-V": {"on_each_member's_sign": {"agree": 19, "disagree": 0}, "on_each_pair's_order": {"agree": 163, "disagree": 2, "too_close_to_tell": 6}, "mean_difference": -0.158, "mean_absolute_difference_as_percent_of_the_mean_size": 2.5, "mean_absolute_difference_in_changes_between_members_as_percent_of_their_mean_size": 10.1}, "CCSD(T) against ωB97M-V": {"on_each_member's_sign": {"agree": 13, "disagree": 0}, "on_each_pair's_order": {"agree": 72, "disagree": 2, "too_close_to_tell": 4}, "mean_difference": -0.02, "mean_absolute_difference_as_percent_of_the_mean_size": 0.9, "mean_absolute_difference_in_changes_between_members_as_percent_of_their_mean_size": 12.7}}}, {"quantity": "the adiabatic ionisation energy, in eV", "methods_and_checks": ["Single points in PySCF, in a triple-zeta basis with diffuse functions (quadruple zeta for CCSD(T)), on ωB97X-D3(BJ) structures, with a shared spin–orbit shift and, unless the value is vertical, zero-point energy. A member may never have been made. Each ion has the lowest form that any start reached. Other isomers weren't searched for, and may lie lower. The check that follows covers only the members that are marked as within it. On 23 measured adiabatic ionisation energies of transition metals' compounds (small oxides, carbonyls, Cp compounds and three monofluorides), ωB97M-V is off by a mean of 0.22 eV (2.9%), which passes the limit of 5% that was set beforehand, as do its trends."], "members": [{"member": "HfCp2 (X = Cp)", "note": "The singlet of HfCp2 lies too close to its triplet to be sure of its spin.", "ωB97M-V": 5.23, "PBE0-D3(BJ)": 5.31, "r²SCAN-D4": 5.39, "B2GP-PLYP-D3(BJ)": 5.29}, {"member": "Hf(MeCp)2 (X = MeCp, methylcyclopentadienyl)", "note": "The singlet of Hf(MeCp)2 lies too close to its triplet to be sure of its spin.", "ωB97M-V": 5.05, "PBE0-D3(BJ)": 5.12, "r²SCAN-D4": 5.21, "B2GP-PLYP-D3(BJ)": 5.11}, {"member": "HfH2 (X = H)", "note": "In ωB97M-V, HfH2 is a mixture of spins (⟨S²⟩ is 0.32, against 0.00 for a pure singlet), and no energy is corrected for that.", "ωB97M-V": 7.07, "PBE0-D3(BJ)": 7.02, "r²SCAN-D4": 7.07, "B2GP-PLYP-D3(BJ)": 6.96, "CCSD(T)": 7.08}, {"member": "HfMe2 (X = Me)", "ωB97M-V": 6.45, "PBE0-D3(BJ)": 6.26, "r²SCAN-D4": 6.23, "B2GP-PLYP-D3(BJ)": 6.34, "CCSD(T)": 6.6}, {"member": "HfF2 (X = F)", "ωB97M-V": 7.78, "PBE0-D3(BJ)": 7.52, "r²SCAN-D4": 7.48, "B2GP-PLYP-D3(BJ)": 7.68, "CCSD(T)": 7.86}, {"member": "HfCl2 (X = Cl)", "note": "In the reference determinant of CCSD(T), HfCl2 is a mixture of spins (⟨S²⟩ is 0.51, against 0.00 for a pure singlet), which makes CCSD(T) and B2GP-PLYP-D3(BJ) less sure.", "ωB97M-V": 7.66, "PBE0-D3(BJ)": 7.4, "r²SCAN-D4": 7.34, "B2GP-PLYP-D3(BJ)": 7.46, "CCSD(T)": 7.61}, {"member": "HfBr2 (X = Br)", "note": "In ωB97M-V, HfBr2 is a mixture of spins (⟨S²⟩ is 0.19, against 0.00 for a pure singlet), and no energy is corrected for that.", "ωB97M-V": 7.57, "PBE0-D3(BJ)": 7.29, "r²SCAN-D4": 7.24, "B2GP-PLYP-D3(BJ)": 7.32, "CCSD(T)": 7.5}, {"member": "HfI2 (X = I)", "note": "In ωB97M-V, HfI2 is a mixture of spins (⟨S²⟩ is 0.25, against 0.00 for a pure singlet), and no energy is corrected for that.", "ωB97M-V": 7.43, "PBE0-D3(BJ)": 7.12, "r²SCAN-D4": 7.08, "B2GP-PLYP-D3(BJ)": 7.11, "CCSD(T)": 7.28}, {"member": "Hf(NCO)2 (X = NCO, isocyanato)", "ωB97M-V": 7.2, "PBE0-D3(BJ)": 6.94, "r²SCAN-D4": 6.87, "B2GP-PLYP-D3(BJ)": 7.06, "CCSD(T)": 7.27}, {"member": "Hf(NH2)2 (X = NH2, amido)", "ωB97M-V": 6.36, "PBE0-D3(BJ)": 6.1, "r²SCAN-D4": 5.88, "B2GP-PLYP-D3(BJ)": 6.26, "CCSD(T)": 6.47}, {"member": "Hf(NMe2)2 (X = NMe2, dimethylamido)", "ωB97M-V": 5.87, "PBE0-D3(BJ)": 5.61, "r²SCAN-D4": 5.44, "B2GP-PLYP-D3(BJ)": 5.72, "CCSD(T)": 5.95}, {"member": "Hf(NEtMe)2 (X = NEtMe, ethylmethylamido)", "note": "Hf(NEtMe)2⁺ has 2 new Hf–C contacts at a bonding distance (2.64 Å). So this value isn't comparable with an intact ion's.", "ωB97M-V": 5.32, "PBE0-D3(BJ)": 5.07, "r²SCAN-D4": 4.83, "B2GP-PLYP-D3(BJ)": 5.25}, {"member": "Hf(NEt2)2 (X = NEt2, diethylamido)", "note": "Hf(NEt2)2⁺ has 2 new Hf–C contacts at a bonding distance (2.66 Å). So this value isn't comparable with an intact ion's.", "ωB97M-V": 5.21, "PBE0-D3(BJ)": 4.95, "r²SCAN-D4": 4.72, "B2GP-PLYP-D3(BJ)": 5.13}, {"member": "Hf(OH)2 (X = OH, hydroxo)", "ωB97M-V": 6.66, "PBE0-D3(BJ)": 6.37, "r²SCAN-D4": 6.1, "B2GP-PLYP-D3(BJ)": 6.55, "CCSD(T)": 6.73}, {"member": "Hf(OMe)2 (X = OMe, methoxo)", "ωB97M-V": 6.32, "PBE0-D3(BJ)": 6.01, "r²SCAN-D4": 5.74, "B2GP-PLYP-D3(BJ)": 6.15, "CCSD(T)": 6.35}, {"member": "Hf(OEt)2 (X = OEt, ethoxo)", "ωB97M-V": 6.21, "PBE0-D3(BJ)": 5.91, "r²SCAN-D4": 5.68, "B2GP-PLYP-D3(BJ)": 6.04, "CCSD(T)": 6.25}, {"member": "Hf(OiPr)2 (X = OiPr, isopropoxo)", "ωB97M-V": 6.11, "PBE0-D3(BJ)": 5.78, "r²SCAN-D4": 5.54, "B2GP-PLYP-D3(BJ)": 5.93}, {"member": "Hf(OtBu)2 (X = OtBu, tert-butoxo)", "ωB97M-V": 6.04, "PBE0-D3(BJ)": 5.71, "r²SCAN-D4": 5.48, "B2GP-PLYP-D3(BJ)": 5.86}, {"member": "Hf(SH)2 (X = SH, sulfanyl)", "ωB97M-V": 7.22, "PBE0-D3(BJ)": 6.95, "r²SCAN-D4": 6.87, "B2GP-PLYP-D3(BJ)": 7.05, "CCSD(T)": 7.27}], "agreement": {"margin": 0.05, "all methods": {"on_each_member's_sign": {"agree": 19, "disagree": 0}, "on_each_pair's_order": {"agree": 157, "disagree": 6, "too_close_to_tell": 8}}, "PBE0-D3(BJ) against ωB97M-V": {"on_each_member's_sign": {"agree": 19, "disagree": 0}, "on_each_pair's_order": {"agree": 163, "disagree": 4, "too_close_to_tell": 4}, "mean_difference": -0.227, "mean_absolute_difference_as_percent_of_the_mean_size": 3.8, "mean_absolute_difference_in_changes_between_members_as_percent_of_their_mean_size": 11.2}, "r²SCAN-D4 against ωB97M-V": {"on_each_member's_sign": {"agree": 19, "disagree": 0}, "on_each_pair's_order": {"agree": 159, "disagree": 6, "too_close_to_tell": 6}, "mean_difference": -0.346, "mean_absolute_difference_as_percent_of_the_mean_size": 5.9, "mean_absolute_difference_in_changes_between_members_as_percent_of_their_mean_size": 23.9}, "B2GP-PLYP-D3(BJ) against ωB97M-V": {"on_each_member's_sign": {"agree": 19, "disagree": 0}, "on_each_pair's_order": {"agree": 165, "disagree": 0, "too_close_to_tell": 6}, "mean_difference": -0.131, "mean_absolute_difference_as_percent_of_the_mean_size": 2.2, "mean_absolute_difference_in_changes_between_members_as_percent_of_their_mean_size": 9.5}, "CCSD(T) against ωB97M-V": {"on_each_member's_sign": {"agree": 13, "disagree": 0}, "on_each_pair's_order": {"agree": 74, "disagree": 0, "too_close_to_tell": 4}, "mean_difference": 0.0323, "mean_absolute_difference_as_percent_of_the_mean_size": 1.1, "mean_absolute_difference_in_changes_between_members_as_percent_of_their_mean_size": 12.2}}}, {"quantity": "the adiabatic electron affinity, in eV"}, {"quantity": "the peak of the total cross section for ionisation by electrons, in Å²", "methods_and_checks": ["The binary-encounter-Bethe (BEB) model, on PySCF's Hartree–Fock orbitals with its threshold moved to DFT's ionisation energy, or on G₀W₀'s levels from ωB97X-D3(BJ). Both have core potentials beyond Ne. On 1 measured peak cross section of a transition metal's compound, BEB on Hartree–Fock's levels is off by 0.30 Å² (2.0%), but that is too few to judge."], "members": [{"member": "HfCp2 (X = Cp)", "note": "The singlet of HfCp2 lies too close to its triplet to be sure of its spin.", "BEB on Hartree–Fock's levels": 27.5, "BEB on G₀W₀'s levels": 31.4}, {"member": "Hf(MeCp)2 (X = MeCp, methylcyclopentadienyl)", "note": "The singlet of Hf(MeCp)2 lies too close to its triplet to be sure of its spin.", "BEB on Hartree–Fock's levels": 32.6, "BEB on G₀W₀'s levels": 37.5}, {"member": "HfH2 (X = H)", "note": "In ωB97M-V, HfH2 is a mixture of spins (⟨S²⟩ is 0.32, against 0.00 for a pure singlet), and no energy is corrected for that.", "BEB on Hartree–Fock's levels": 7.0, "BEB on G₀W₀'s levels": 7.5}, {"member": "HfMe2 (X = Me)", "BEB on Hartree–Fock's levels": 12.1, "BEB on G₀W₀'s levels": 13.4}, {"member": "HfF2 (X = F)", "BEB on Hartree–Fock's levels": 6.18, "BEB on G₀W₀'s levels": 7.18}, {"member": "HfCl2 (X = Cl)", "note": "In the reference determinant of CCSD(T), HfCl2 is a mixture of spins (⟨S²⟩ is 0.51, against 0.00 for a pure singlet), which makes CCSD(T) and B2GP-PLYP-D3(BJ) less sure.", "BEB on Hartree–Fock's levels": 11.0, "BEB on G₀W₀'s levels": 12.1}, {"member": "HfBr2 (X = Br)", "note": "In ωB97M-V, HfBr2 is a mixture of spins (⟨S²⟩ is 0.19, against 0.00 for a pure singlet), and no energy is corrected for that.", "BEB on Hartree–Fock's levels": 12.8, "BEB on G₀W₀'s levels": 14.0}, {"member": "HfI2 (X = I)", "note": "In ωB97M-V, HfI2 is a mixture of spins (⟨S²⟩ is 0.25, against 0.00 for a pure singlet), and no energy is corrected for that.", "BEB on Hartree–Fock's levels": 15.6, "BEB on G₀W₀'s levels": 16.8}, {"member": "Hf(NCO)2 (X = NCO, isocyanato)", "BEB on Hartree–Fock's levels": 12.5, "BEB on G₀W₀'s levels": 14.3}, {"member": "Hf(NH2)2 (X = NH2, amido)", "BEB on Hartree–Fock's levels": 10.8, "BEB on G₀W₀'s levels": 12.1}, {"member": "Hf(NMe2)2 (X = NMe2, dimethylamido)", "BEB on Hartree–Fock's levels": 21.1, "BEB on G₀W₀'s levels": 24.0}, {"member": "Hf(NEtMe)2 (X = NEtMe, ethylmethylamido)", "BEB on Hartree–Fock's levels": 26.2, "BEB on G₀W₀'s levels": 29.8}, {"member": "Hf(NEt2)2 (X = NEt2, diethylamido)", "BEB on Hartree–Fock's levels": 31.3, "BEB on G₀W₀'s levels": 35.7}, {"member": "Hf(OH)2 (X = OH, hydroxo)", "BEB on Hartree–Fock's levels": 8.57, "BEB on G₀W₀'s levels": 9.87}, {"member": "Hf(OMe)2 (X = OMe, methoxo)", "BEB on Hartree–Fock's levels": 13.6, "BEB on G₀W₀'s levels": 15.5}, {"member": "Hf(OEt)2 (X = OEt, ethoxo)", "BEB on Hartree–Fock's levels": 18.5, "BEB on G₀W₀'s levels": 21.1}, {"member": "Hf(OiPr)2 (X = OiPr, isopropoxo)", "BEB on Hartree–Fock's levels": 23.4, "BEB on G₀W₀'s levels": 26.8}, {"member": "Hf(OtBu)2 (X = OtBu, tert-butoxo)", "BEB on Hartree–Fock's levels": 28.4, "BEB on G₀W₀'s levels": 32.6}, {"member": "Hf(SH)2 (X = SH, sulfanyl)", "BEB on Hartree–Fock's levels": 13.2, "BEB on G₀W₀'s levels": 14.4}], "agreement": {"BEB on G₀W₀'s levels against BEB on Hartree–Fock's levels": {"on_each_member's_sign": {"agree": 19, "disagree": 0}, "on_each_pair's_order": {"agree": 169, "disagree": 1, "too_close_to_tell": 1}, "mean_difference": 2.3, "mean_absolute_difference_as_percent_of_the_mean_size": 13.1, "mean_absolute_difference_in_changes_between_members_as_percent_of_their_mean_size": 16.0}}}, {"quantity": "the mean static electronic polarisability, in Å³", "methods_and_checks": ["ωB97M-V without its VV10 term, in PySCF, with all electrons in x2c-TZVPPall and diffuse functions. The polarisability is the electronic part alone, from the dipole in small static fields. The check that follows covers only the members that are marked as within it. On 16 measured polarisabilities (of hydrides, halides, three metallocenes and OsO4), ωB97M-V is off by a mean of 0.31 Å³ (3.6%), which passes the limit of 6% that was set beforehand, as do its trends."], "members": [{"member": "HfCp2 (X = Cp)", "note": "The singlet of HfCp2 lies too close to its triplet to be sure of its spin.", "ωB97M-V": 23.3}, {"member": "Hf(MeCp)2 (X = MeCp, methylcyclopentadienyl)", "note": "The singlet of Hf(MeCp)2 lies too close to its triplet to be sure of its spin.", "ωB97M-V": 27.5}, {"member": "HfH2 (X = H)", "note": "In ωB97M-V, HfH2 is a mixture of spins (⟨S²⟩ is 0.32, against 0.00 for a pure singlet), and no energy is corrected for that.", "ωB97M-V": 10.9}, {"member": "HfMe2 (X = Me)", "ωB97M-V": 15.6}, {"member": "HfF2 (X = F)", "ωB97M-V": 9.96}, {"member": "HfCl2 (X = Cl)", "note": "In the reference determinant of CCSD(T), HfCl2 is a mixture of spins (⟨S²⟩ is 0.51, against 0.00 for a pure singlet), which makes CCSD(T) and B2GP-PLYP-D3(BJ) less sure.", "ωB97M-V": 12.6}, {"member": "HfBr2 (X = Br)", "note": "In ωB97M-V, HfBr2 is a mixture of spins (⟨S²⟩ is 0.19, against 0.00 for a pure singlet), and no energy is corrected for that.", "ωB97M-V": 14.6}, {"member": "HfI2 (X = I)", "note": "In ωB97M-V, HfI2 is a mixture of spins (⟨S²⟩ is 0.25, against 0.00 for a pure singlet), and no energy is corrected for that.", "ωB97M-V": 18.4}, {"member": "Hf(NCO)2 (X = NCO, isocyanato)", "ωB97M-V": 16.7}, {"member": "Hf(NH2)2 (X = NH2, amido)", "ωB97M-V": 14.6}, {"member": "Hf(NMe2)2 (X = NMe2, dimethylamido)", "ωB97M-V": 22.2}, {"member": "Hf(NEtMe)2 (X = NEtMe, ethylmethylamido)", "ωB97M-V": 25.8}, {"member": "Hf(NEt2)2 (X = NEt2, diethylamido)", "ωB97M-V": 29.4}, {"member": "Hf(OH)2 (X = OH, hydroxo)", "ωB97M-V": 11.9}, {"member": "Hf(OMe)2 (X = OMe, methoxo)", "ωB97M-V": 16.3}, {"member": "Hf(OEt)2 (X = OEt, ethoxo)", "ωB97M-V": 20.1}, {"member": "Hf(OiPr)2 (X = OiPr, isopropoxo)", "ωB97M-V": 23.5}, {"member": "Hf(OtBu)2 (X = OtBu, tert-butoxo)", "ωB97M-V": 27.1}, {"member": "Hf(SH)2 (X = SH, sulfanyl)", "ωB97M-V": 15.8}]}]}